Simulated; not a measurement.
{"formula": "CaMgSi", "space_group": "P2_1/m", "property": "effective masses", "method": {"name": "r²SCAN without spin–orbit coupling or phonons, as the bare bands' conductivity masses, averaged over each edge's carriers at 300 K", "program": "The DFT code and BoltzTraP2 26.3.1", "known_error": "In our tests against HSE06 with spin–orbit coupling, r²SCAN's mean masses were 8% off for the electrons of 12 semiconductors and 13% off for the holes of nine, which were mostly too light."}, "notes": ["A carrier's mass is the harmonic mean over directions.", "The distance to the next band is the least at one k-point, among the states within 0.1 eV of the edge."], "caution": "The crystal's structure or ground state is in some doubt; see the notes after the results.", "structure": {"cell": {"a": 7.334, "b": 4.431, "c": 12.625, "beta": 90.17}, "sites": [["Ca", "2e", 0.0074, 0.25, 0.2959], ["Ca", "2e", 0.5207, 0.25, 0.3779], ["Ca", "2e", 0.6494, 0.25, 0.0859], ["Mg", "2e", 0.0147, 0.25, 0.908], ["Mg", "2e", 0.1488, 0.25, 0.5405], ["Mg", "2e", 0.6497, 0.25, 0.7909], ["Si", "2e", 0.2268, 0.25, 0.0906], ["Si", "2e", 0.2773, 0.25, 0.7505], ["Si", "2e", 0.7709, 0.25, 0.5778]], "relaxed_in": "r²SCAN", "starting_structure": "a calculated one from the Alexandria database"}, "values": {"electron_mass_mₑ": 0.24, "electron_masses_by_direction_mₑ": {"along b": 0.096, "at 6° from [10−1]": 0.87, "at 24° from the normal to the bc plane": 1.0}, "electron_density_of_states_mass_mₑ": 0.42, "effective_density_of_conduction_states_at_300_K_per_cm3": 6.9e+18, "conduction_bottom_at": "Γ", "distance_to_the_next_conduction_band_eV": 0.34, "hole_mass_mₑ": 0.37, "hole_masses_by_direction_mₑ": {"along b": 0.17, "at 11° from [101]": 0.82, "at 19° from [10−1]": 1.1}, "hole_density_of_states_mass_mₑ": 0.51, "effective_density_of_valence_states_at_300_K_per_cm3": 9.1e+18, "valence_top_at": "Γ", "distance_to_the_next_valence_band_eV": 0.01}, "ground_state": {"method": "r²SCAN", "program": "dft", "energy_above_hull_meV_per_atom": 8, "magnetic_order": "none"}, "notes_on_the_results": {"notes": ["The remaining notes are on the crystal's structure and ground state.", "The crystal lies 8 meV per atom above another structure of this formula, a measured one (COD 4000954) in space group Pnma.", "In r²SCAN, a gap as narrow as this crystal's is often half the real one, or less."]}, "run_times": {"this_property": ["r²SCAN single point with band energies, 6 runs (18 atoms, 60 k-points): from 11 s (bands at 42 k-points) to 24 s (bands at 320 k-points) on 16 vCPUs (AMD EPYC), summing to 1.8 min.", "BoltzTraP2, band interpolation and Boltzmann transport (18 atoms, 6 bands, 728 irreducible k-points): 18 s on 4 vCPUs (AMD EPYC).", "Together these used 29 vCPU-minutes."]}}